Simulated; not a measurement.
{"formula": "Y2Mn4Zn3C3", "space_group": "C2/c", "property": "plasma frequency and Fermi velocity", "method": {"name": "r²SCAN", "program": "The DFT code and BoltzTraP2 26.3.1", "known_error": "In our tests on 28 metals, its plasma frequencies missed the measured ones by 13% in the median and were mostly too high, most of all in the magnets Fe and FeSn, at 1.7 and 2.6 times the measured."}, "notes": ["BoltzTraP2 interpolated the bands from 468 irreducible k-points. The sums over the Fermi surface are at 300 K, without spin–orbit coupling. The plasma frequency is Drude's, unscreened. All electrons are taken to have one mean free path λ, which isn't calculated. Correlations that make electrons heavier are left out.", "These are the figures of the magnetic order that is given, and can change much with that order.", "The remaining notes are on the crystal's structure and ground state.", "r²SCAN can give a metal moments that are too large, or that the real one lacks, and can choose the wrong order."], "values": {"plasma_frequency_eV": 1.55, "rms_fermi_velocity_1e5_m_per_s": 1.9, "resistivity_times_mean_free_path_1e-16_ohm_m2": 44.6, "lowest_plasma_frequency_eV": 1.23, "highest_plasma_frequency_eV": 1.74, "resistivity_times_mean_free_path_along_best_axis_1e-16_ohm_m2": 35.7, "resistivity_times_mean_free_path_along_worst_axis_1e-16_ohm_m2": 60.8}, "structure": {"cell": {"a": 9.343, "b": 5.366, "c": 13.442, "beta": 102.39}, "sites": [["Y", "8f", 0.0413, 0.0778, 0.8833], ["Mn", "8f", 0.1111, 0.4108, 0.0755], ["Mn", "8f", 0.2276, 0.425, 0.4244], ["Zn", "4e", 0, 0.4274, 0.25], ["Zn", "8f", 0.2478, 0.1677, 0.251], ["C", "4c", 0.25, 0.25, 0], ["C", "8f", 0.0914, 0.2751, 0.4998]], "relaxed_in": "r²SCAN", "starting_structure": "a calculated one from the Open Quantum Materials Database"}, "ground_state": {"method": "r²SCAN", "program": "dft", "energy_above_hull_meV_per_atom": 17, "magnetic_order": "antiferromagnetic"}, "notes_on_the_results": {"notes": ["The plasma frequency is 1.74 eV along b, 1.64 at 16° from a and 1.23 at 16° from the normal to the ab plane, with a root mean square of 1.55. On their own k-mesh, these sums have 0.35 states per eV and atom at the Fermi level.", "The resistivity times λ is 35.7 × 10⁻¹⁶ Ω m² along b, 43.8 at 14° from [10−1] and 60.8 at 7° from [101], with a harmonic mean of 44.6."]}, "run_times": {"this_property": ["r²SCAN single point with band energies, 5 runs (24 atoms, 288 k-points, spin-polarised): from 2.4 min (bands at 70 k-points) to 3.8 min (bands at 189 k-points) on 16 vCPUs, summing to 15 min.", "BoltzTraP2, band interpolation and Boltzmann transport, 3 runs (24 atoms): from 3 s (20 bands, 189 irreducible k-points) to 6 s (20 bands, 468 irreducible k-points) on 4 vCPUs (AMD EPYC), summing to 13 s.", "Together these used 3.9 vCPU-hours."]}}